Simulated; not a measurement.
{"step": "HfBr4* + SiI3* → HfBr3* + SiBrI3*", "face": "HfSi(210)", "about": "Part of a network of reactions for the thermal atomic layer deposition of HfSi on itself. The slab was cut from the crystal at rev-vdW-DF2's lattice (a = 6.878, b = 3.778, c = 5.234 Å), and is 6.0 Å thick, with its lowest 42% of atoms held and Si outermost. In rev-vdW-DF2 it had the lowest surface energy of 39 endings of 9 low-index faces that aren't polar, each in its smallest cell, at chemical potentials midway between those of the film's equilibria with its two neighbouring solids. In rev-vdW-DF2's tests of this slab with Cl, CO and an adatom, a finer k-mesh than the energies' moved an energy of adsorption by up to 0.004 eV (0.2%), a wider cell (where the site was the same) by 0.009 eV (0.5%), and more held layers by 0.07 eV (4.1%), where the percentages are of those energies' mean size.", "method": "Plane-wave PAW DFT in our DFT code. rev-vdW-DF2 made the structures and vibrations, from starts that learned potentials proposed, and r²SCAN+rVV10, optB88-vdW and RPBE are single points on those structures. optB88-vdW is close kin to rev-vdW-DF2, so their agreement shows little, and RPBE has no dispersion, so it binds large fragments too weakly. A star marks what is adsorbed. Each fragment is alone in its cell on a clean face, where a film that grows is crowded and rough. Energies are electronic, with no zero-point energy unless they say so. The slab is Hf48Si48, with its lowest 40 atoms held, in a cell of 2.14 nm² by 22.5 Å, with a dipole correction. Its k-mesh is 2×2 shifted for structures and 2×2 shifted for energies, which are extrapolated from a Gaussian smearing of 0.2 eV. Each energy had a search for lower electronic states. rev-vdW-DF2's also tested for a magnet, and the other methods have spin only where it found one. Wavenumbers are with the slab held still, so by the reduced mass the stretch of a bond to one of its atoms is too low, by up to about half where that atom is much the lighter. Reactants and products are each at their lowest found, and apart, from runs that aren't among those timed here. For a metal complex that any cycle doses, a whole silane, H2, O2, O3 and N2O, that is only among the forms in which it lands from the gas. Atoms count as bonded within 1.22 times the sum of their covalent radii plus 0.1 Å, and hollows of different stacking aren't told apart.", "search": "The learned potential PET-MAD began 36 scans and 80 guesses with the bonds half made, and refined the lowest, which it also tried at 24 other places. Another learned potential climbed from 32 copies of the lowest tops. DFT tried 2 of the lowest paths, and a lower one may exist. Moves between sites and conformers are taken to be faster than the step. One calculator jumped between all these structures, which is the likely cause of any warning on its trajectory's energy.", "known_errors": ["Against 15 barriers of small molecules on Ru, Rh, Ir and NiAl, derived from measurements (three are those of functionals that match molecular beams, one of them RPBE), the mean absolute error was 0.41 eV (46% of the mean size) in rev-vdW-DF2, 0.50 (55%) in r²SCAN+rVV10, 0.35 (39%) in optB88-vdW and 0.16 (18%) in RPBE. On average rev-vdW-DF2 put the 7 from the gas 0.56 eV (77%) too low, the 5 splittings on the surface 0.29 eV (31%) too low and the 3 recombinations 0.28 eV (22%) too high. In rev-vdW-DF2, 29 differences between them of over 0.2 eV (0.87 on average) were 58% off, and 86% had the right sign. So rev-vdW-DF2 missed our pass mark (0.2 eV and 25%, with differences under 50% off and 85% right in sign). RPBE met it. Trends between faces are barely tested. No measured case had a halogen, a precursor or a large ligand, or was on Mo or a silicide.", "In all 26 whole reactions that were checked against tabulated enthalpies (of metal halides, carbonyls and RuO₄), all four methods put the way from the gaseous precursor to the film too far uphill, by a mean 1.6 to 1.9 eV a molecule (47% to 57% of the mean size). Their spread doesn't show this error, and how it's shared among the steps is unknown.", "A random 162 steps were searched again on PET-MAD alone, about three times as hard and from another seed. In rev-vdW-DF2 its top was over 0.1 eV lower (about 14% of a typical barrier) in 24, and that much higher in 11. Only 10 of the lower ones were converged saddles that lead to the products, and those were at most 0.5 eV lower.", "As a test of the program alone, VASP made r²SCAN+rVV10 single points on the same structures for 1099 steps of smaller fragments without spin. Its barriers differed from our DFT code's by a mean 0.004 eV (0.6% of their mean size), and by at most 0.03."], "outcome": "On the lowest proposed path DFT couldn't converge this step's saddle, so the barrier is only an estimate, which may be too high or too low. The top is no stationary point: DFT relaxed it with its reacting coordinates held where PET-MAD's path was highest, and with springs on any other bond within the adsorbate that was about to part. ", "in_rev-vdW-DF2": {"apart": {"HfBr4*": "Hf to 3 Hf and 2 Si; Br to 1 Hf (×3)", "SiI3*": "I to 1 Hf (×3); Si to 1 Si", "HfBr3*": "Hf to 3 Hf and 2 Si; Br to 1 Hf (×3)"}, "at_the_top": {"bonds_to_the_slab_Å": {"Hf1–Si(s)": [2.58, 2.77], "Hf1–Hf(s)": [3.19, 3.62, 3.71], "Br2–Hf(s)": [2.8], "Br3–Hf(s)": [2.98], "Br4–Hf(s)": [2.72], "Br5–Hf(s)": [2.82], "I6–Hf(s)": [2.9], "Si7–Si(s)": [2.43], "I8–Hf(s)": [3.1, 3.12], "I9–Hf(s)": [3.16, 3.26]}, "own_bonds_Å": {"Hf1–Br2": 2.63, "Hf1–Br3": 2.59, "Hf1–Br4": 3.25, "Hf1–Br5": 2.65, "I6–Si7": 3.0, "Si7–I8": 3.0, "Si7–I9": 2.77}, "bader_charge_e": -1.66, "bader_charges_e": {"Hf1": 1.66, "Br2": -0.61, "Br3": -0.61, "Br4": -0.61, "Br5": -0.62, "I6": -0.48, "Si7": 0.52, "I8": -0.46, "I9": -0.45}, "work_function_eV": {"clean": 4.4, "with_it": 4.55}, "d_band_centre_of_the_bonded_atoms_when_clean_eV": 1.41, "largest_move_of_a_slab_atom_Å": 0.3, "wavenumbers_cm-1": "45i 29 37 42 43 48 51 53 64 71 73 74 80 82 84 96 98 109 111 126 130 136 169 181 189 196 245", "structure_Å": "Hf1 0.00 0.00 1.72; Br2 -0.14 2.53 2.42; Br3 -2.56 -0.15 2.11; Br4 -0.75 -3.10 2.33; Br5 2.49 -0.43 2.52; I6 1.27 -6.52 2.46; Si7 -1.69 -6.08 2.26; I8 -4.67 -5.82 2.06; I9 -2.15 -8.80 2.10; Si(s) 0.64 0.83 -0.84; Hf(s) -1.95 -0.03 -0.80; Hf(s) 2.99 -0.54 -0.25; Hf(s) -0.73 3.04 -0.27; Si(s) 0.48 -1.53 -0.29; Hf(s) -1.45 -3.30 -0.29; Hf(s) 2.23 -6.96 -0.24; Si(s) -2.22 -5.88 -0.11; Hf(s) -4.58 -4.61 -0.79; Hf(s) -4.09 -7.88 -0.21; Hf(s) -0.81 -8.28 -0.82"}}, "notes": ["SiBrI3* has no energy, as it relaxed to SiBrI2* + I*.", "Whatever has over nine atoms other than H, or touched its own image, is in a wider cell than the rest. Each energy is taken against its own cell's clean slab."], "run_times": ["a search for a fragment's poses with the learned potential PET-MAD (101 atoms): 1,070 s on 16 vCPUs (AMD EPYC).", "a search for a step's saddles with the learned potential PET-MAD (105 atoms): 3,748 s on 16 vCPUs (Intel Xeon).", "rev-vdW-DF2 search for a saddle and its ends in our DFT code, with the learned potential PET-MAD choosing the steps (105 atoms): 2,714 s on 16 vCPUs (Intel Xeon).", "rev-vdW-DF2 relaxation of a slab in our DFT code (96 atoms): 89 s on 16 vCPUs (AMD EPYC).", "rev-vdW-DF2 single point on a slab in our DFT code, with a search for lower electronic states, 3 runs (96 to 105 atoms): 110 to 1,184 s each on 16 vCPUs (Intel Xeon).", "r²SCAN+rVV10 single point on a slab in our DFT code, with a search for lower electronic states, 2 runs (96 to 105 atoms): 184 to 326 s each on 16 vCPUs (AMD EPYC, Intel Xeon).", "optB88-vdW single point on a slab in our DFT code, with a search for lower electronic states, 2 runs (96 to 105 atoms): 85 to 138 s each on 16 vCPUs (AMD EPYC, Intel Xeon).", "RPBE single point on a slab in our DFT code, with a search for lower electronic states, 2 runs (96 to 105 atoms): 66 to 144 s each on 16 vCPUs (AMD EPYC, Intel Xeon).", "searches for saddles and their ends with a learned potential, and not DFT (105 atoms): 29 s on one shared H100.", "rev-vdW-DF2 force constants of an adsorbate by finite differences in our DFT code, 2 runs (105 atoms): 2,074 to 2,917 s each on 16 vCPUs (Intel Xeon)."]}